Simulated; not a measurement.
{"formula": "Ba3SrMg8", "space_group": "R3m", "property": "electric field gradients and quadrupole couplings", "method": {"name": "r²SCAN", "program": "dft", "known_error": "In our tests on 74 crystals, 83 quadrupole couplings of various elements lay typically 10% from the measured ones, and within 25% four times in five, though small ones can be far off."}, "notes": ["The gradients are for atoms at rest. Vzz is the tensor's principal value of largest size. A coupling is the size of eQVzz/h, for the isotope's tabulated quadrupole moment Q (Stone, IAEA, INDC(NDS)-0833, 2021). A site's number counts its element's sites in the structure's order."], "caution": "Some of these results are doubtful; see the notes after them.", "values": {"sites": {"Ba1": {"Vzz_1e21_V_per_m2": 0.7, "asymmetry": 0.0, "isotope": "137Ba", "quadrupole_coupling_size_MHz": 3.98, "highest_NQR_line_MHz": 1.99}, "Ba2": {"Vzz_1e21_V_per_m2": -0.7, "asymmetry": 0.0, "isotope": "137Ba", "quadrupole_coupling_size_MHz": 4.01, "highest_NQR_line_MHz": 2.01}, "Ba3": {"Vzz_1e21_V_per_m2": -0.47, "asymmetry": 0.0, "isotope": "137Ba", "quadrupole_coupling_size_MHz": 2.7, "highest_NQR_line_MHz": 1.35}, "Sr": {"Vzz_1e21_V_per_m2": 0.4, "asymmetry": 0.0, "isotope": "87Sr", "quadrupole_coupling_size_MHz": 2.93, "highest_NQR_line_MHz": 0.488}, "Mg1": {"Vzz_1e21_V_per_m2": 0.17, "asymmetry": 0.0, "Vzz_axis": "along c", "isotope": "25Mg", "quadrupole_coupling_size_MHz": 0.795, "highest_NQR_line_MHz": 0.238}, "Mg2": {"Vzz_1e21_V_per_m2": 0.03}, "Mg3": {"Vzz_1e21_V_per_m2": 0.07, "asymmetry": 0.4, "Vzz_axis": "at 17° to its shortest bond (to Mg)", "isotope": "25Mg", "quadrupole_coupling_size_MHz": 0.321, "highest_NQR_line_MHz": 0.093}, "Mg4": {"Vzz_1e21_V_per_m2": 0.13, "asymmetry": 0.57, "Vzz_axis": "at 32° to its shortest bond (to Mg)", "isotope": "25Mg", "quadrupole_coupling_size_MHz": 0.613, "highest_NQR_line_MHz": 0.174}}}, "structure": {"cell": {"a": 6.577, "c": 32.207}, "sites": [["Ba", "3a", 0, 0, 0], ["Ba", "3a", 0, 0, 0.1251], ["Ba", "3a", 0, 0, 0.5], ["Sr", "3a", 0, 0, 0.6247], ["Mg", "3a", 0, 0, 0.312], ["Mg", "3a", 0, 0, 0.813], ["Mg", "9b", 0.1656, 0.8344, 0.8967], ["Mg", "9b", 0.1681, 0.8319, 0.3948]], "relaxed_in": "r²SCAN", "starting_structure": "a calculated one from the Alexandria database"}, "ground_state": {"method": "r²SCAN", "program": "dft", "energy_above_hull_meV_per_atom": 13, "magnetic_order": "none"}, "notes_on_the_results": {"notes": ["At Mg2, a coarser mesh of k-points changes the gradient by 23%.", "At Mg3, a coarser mesh of k-points changes the gradient by 47%.", "At Mg4, a coarser mesh of k-points changes the gradient by 12%.", "At Ba1, Ba2, Ba3 and Sr, a coarser mesh of k-points may change the gradient by up to a quarter, or by 0.04 × 10²¹ V/m² where it is small.", "At Mg2 the asymmetry comes out as 0.00, with Vzz along c, and 25Mg's coupling and highest NQR line as 0.145 and 0.044 MHz. Only Vzz is given as a value, and it shows only that the gradient is near zero, since in a metal so small a one may be mostly the k-mesh's noise.", "The remaining notes are on the crystal's structure and ground state.", "Another structure of this formula, one built by analogy with a form of Li₈Ba₃Sr, in space group P3m1, lies 8 meV per atom below the crystal."]}, "run_times": {"this_property": ["r²SCAN single point with electric field gradients (12 atoms, 500 k-points): 18 s on 16 vCPUs (AMD EPYC).", "r²SCAN single point with electric field gradients (12 atoms, 256 k-points): 28 s on 4 vCPUs (AMD EPYC).", "Together these used 6.7 vCPU-minutes."]}}